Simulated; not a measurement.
{"series": "Capture at the levels of Fe_Al in rhombohedral LaAlO₃", "what_changes": "the charge", "about": "These values are gathered from the members' own records, and the series may have further members that aren't given here. A pair of members is compared in the methods that have both. The methods disagree on it if two put it in opposite orders, each by more than any stated margin, and it's otherwise too close to tell if one is within that margin. Signs are counted likewise. A percentage is null where the mean size is within the margin. Agreement between methods doesn't show that they're right.", "quantities": [{"quantity": "the level above the valence band, in eV", "methods_and_checks": ["DFT, in supercells of 120 to 224 sites, with the screened hybrid HSE06, r²SCAN with 1/ε∞ of exact exchange (DD-r²SCAN), the middle-range hybrid HISS and plain r²SCAN. Each has its own band edges and its own curves, along the line between the two charges' minima. A small v is a vacancy. HSE06's levels passed their lab check, missing 55 measured ones, mostly in Si, Ge and GaN, by 0.13 eV on average (10% of the gap), while HISS's and r²SCAN's failed it. HSE06's differences within a host missed by 0.14 eV, nearly their own mean size, its only three in oxides were about 0.4 eV too shallow, and no gate oxide or silicon nitride was checked."], "members": [{"member": "(+2/+1)", "note": "Its own record has further notes.", "HSE06": 0.87, "DD-r²SCAN": 1.29, "HISS": 0.9, "r²SCAN": 0.71}, {"member": "(+1/0)", "note": "Its own record has further notes.", "HSE06": 0.97, "DD-r²SCAN": 1.16, "HISS": 1.1, "r²SCAN": 0.91}, {"member": "(0/-1)", "HSE06": 3.68, "DD-r²SCAN": 4.3, "HISS": 4.0, "r²SCAN": 3.16}], "agreement": {"margin": 0.03, "all methods": {"on_each_member's_sign": {"agree": 3, "disagree": 0}}, "DD-r²SCAN against HSE06": {"on_each_member's_sign": {"agree": 3, "disagree": 0}, "mean_difference": 0.41, "mean_absolute_difference_as_percent_of_the_mean_size": 22.3, "mean_absolute_difference_in_changes_between_members_as_percent_of_their_mean_size": 15.3}, "HISS against HSE06": {"on_each_member's_sign": {"agree": 3, "disagree": 0}, "on_each_pair's_order": {"agree": 3, "disagree": 0}, "mean_absolute_difference_as_percent_of_the_mean_size": 8.7, "mean_absolute_difference_in_changes_between_members_as_percent_of_their_mean_size": 10.3}, "r²SCAN against HSE06": {"on_each_member's_sign": {"agree": 3, "disagree": 0}, "on_each_pair's_order": {"agree": 3, "disagree": 0}, "mean_difference": -0.247, "mean_absolute_difference_as_percent_of_the_mean_size": 13.4, "mean_absolute_difference_in_changes_between_members_as_percent_of_their_mean_size": 16.4}}}, {"quantity": "the mean of the two charges' relaxation energies, in eV", "methods_and_checks": ["DFT, in supercells of 120 to 224 sites, with the screened hybrid HSE06, r²SCAN with 1/ε∞ of exact exchange (DD-r²SCAN), the middle-range hybrid HISS and plain r²SCAN. Each has its own band edges and its own curves, along the line between the two charges' minima. A small v is a vacancy. These missed their lab check: 20 in HSE06, mostly in GaN, were too large by 0.17 eV on average (53% of their mean), as an offset and not a factor, though changes within a host were good to 28%."], "members": [{"member": "(+2/+1)", "note": "Its own record has further notes.", "HSE06": 0.74, "DD-r²SCAN": 0.75, "HISS": 0.8, "r²SCAN": 0.65}, {"member": "(+1/0)", "note": "Its own record has further notes.", "HSE06": 1.18, "DD-r²SCAN": 1.18, "HISS": 1.32, "r²SCAN": 1.04}, {"member": "(0/-1)", "HSE06": 1.01, "DD-r²SCAN": 1.05, "HISS": 1.09, "r²SCAN": 0.89}], "agreement": {"margin": 0.03, "all methods": {"on_each_member's_sign": {"agree": 3, "disagree": 0}, "on_each_pair's_order": {"agree": 3, "disagree": 0}}, "DD-r²SCAN against HSE06": {"on_each_member's_sign": {"agree": 3, "disagree": 0}, "on_each_pair's_order": {"agree": 3, "disagree": 0}, "mean_difference": 0.0167, "mean_absolute_difference_as_percent_of_the_mean_size": 1.7, "mean_absolute_difference_in_changes_between_members_as_percent_of_their_mean_size": 9.1}, "HISS against HSE06": {"on_each_member's_sign": {"agree": 3, "disagree": 0}, "on_each_pair's_order": {"agree": 3, "disagree": 0}, "mean_difference": 0.0933, "mean_absolute_difference_as_percent_of_the_mean_size": 9.6, "mean_absolute_difference_in_changes_between_members_as_percent_of_their_mean_size": 18.2}, "r²SCAN against HSE06": {"on_each_member's_sign": {"agree": 3, "disagree": 0}, "on_each_pair's_order": {"agree": 3, "disagree": 0}, "mean_difference": -0.117, "mean_absolute_difference_as_percent_of_the_mean_size": 11.9, "mean_absolute_difference_in_changes_between_members_as_percent_of_their_mean_size": 11.4}}}, {"quantity": "the classical barrier to capturing an electron, in eV, where the level is in the gap and the curves give one under 2.5", "methods_and_checks": ["DFT, in supercells of 120 to 224 sites, with the screened hybrid HSE06, r²SCAN with 1/ε∞ of exact exchange (DD-r²SCAN), the middle-range hybrid HISS and plain r²SCAN. Each has its own band edges and its own curves, along the line between the two charges' minima. A small v is a vacancy. These missed their lab check: half of 16 in HSE06 were 0.12 to 2.3 eV where the measured activation energy is under 0.09, so a high one doesn't show that the real capture is slow."], "members": [{"member": "(+2/+1)", "note": "Its own record has further notes. HSE06's is over 2.5."}, {"member": "(+1/0)", "note": "Its own record has further notes. r²SCAN's rests on an extended curve."}, {"member": "(0/-1)", "note": "HSE06's, DD-r²SCAN's, HISS's and r²SCAN's rest on an extended curve.", "r²SCAN": 0.04}]}, {"quantity": "the classical barrier to capturing a hole, in eV, where the level is in the gap and the curves give one under 2.5", "methods_and_checks": ["DFT, in supercells of 120 to 224 sites, with the screened hybrid HSE06, r²SCAN with 1/ε∞ of exact exchange (DD-r²SCAN), the middle-range hybrid HISS and plain r²SCAN. Each has its own band edges and its own curves, along the line between the two charges' minima. A small v is a vacancy. These missed their lab check: half of 16 in HSE06 were 0.12 to 2.3 eV where the measured activation energy is under 0.09, so a high one doesn't show that the real capture is slow."], "members": [{"member": "(+2/+1)", "note": "Its own record has further notes.", "HSE06": 0.01, "HISS": 0.01, "r²SCAN": 0.0}, {"member": "(+1/0)", "note": "Its own record has further notes. HSE06's, DD-r²SCAN's, HISS's and r²SCAN's rest on an extended curve.", "HSE06": 0.0, "DD-r²SCAN": 0.0, "HISS": 0.0, "r²SCAN": 0.0}, {"member": "(0/-1)"}]}]}